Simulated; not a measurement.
{"formula": "UAs2S6", "space_group": "P4_2/m", "property": "electric field gradients and quadrupole couplings", "method": {"name": "r²SCAN+rVV10", "program": "dft", "known_error": "In our tests on 74 crystals, 83 quadrupole couplings of various elements lay typically 10% from the measured ones, and within 25% four times in five, though small ones can be far off."}, "notes": ["The gradients are for atoms at rest. Vzz is the tensor's principal value of largest size. A coupling is the size of eQVzz/h, for the isotope's tabulated quadrupole moment Q (Stone, IAEA, INDC(NDS)-0833, 2021). A site's number counts its element's sites in the structure's order. The gradients are calculated with harder PAW data than usual, which can change the gradients at elements other than U by about a tenth.", "Spin–orbit coupling is left out, which can move the gradients at and beside U. In our tests it moved some heavy elements' by next to nothing, and Bi's in Bi₂Se₃ by over half.", "The remaining notes are on the crystal's structure and ground state.", "With spin–orbit coupling a gap in r²SCAN+rVV10 is usually too narrow, so it needn't be nearer the real one than the gap without."], "caution": "The crystal's structure or ground state is in some doubt; see the notes after the results.", "values": {"sites": {"U": {"Vzz_1e21_V_per_m2": 21.9, "asymmetry": 0.0, "Vzz_axis": "along c"}, "As": {"Vzz_1e21_V_per_m2": -13.5, "asymmetry": 0.0, "isotope": "75As", "quadrupole_coupling_size_MHz": 102, "highest_NQR_line_MHz": 50.8}, "S1": {"Vzz_1e21_V_per_m2": 14.0, "asymmetry": 0.31, "isotope": "33S", "quadrupole_coupling_size_MHz": 23.5, "highest_NQR_line_MHz": 11.9}, "S2": {"Vzz_1e21_V_per_m2": 14.3, "asymmetry": 0.11, "isotope": "33S", "quadrupole_coupling_size_MHz": 23.9, "highest_NQR_line_MHz": 12.0}}}, "structure": {"cell": {"a": 7.109, "c": 9.477}, "sites": [["U", "2e", 0, 0, 0.25], ["As", "4j", 0.1986, 0.3189, 0], ["S", "4j", 0.0963, 0.7997, 0], ["S", "8k", 0.1623, 0.6842, 0.3154]], "relaxed_in": "r²SCAN+rVV10", "starting_structure": "a guess, made by putting other elements into another crystal's structure, and relaxing or resizing it with learned potentials"}, "ground_state": {"method": "r²SCAN+rVV10", "program": "dft", "energy_above_hull_meV_per_atom": 136, "magnetic_order": "none"}, "notes_on_the_results": {"notes": ["The remaining notes are on the crystal's structure and ground state.", "At its size, the gap in r²SCAN+rVV10 is typically 20 to 40% too narrow, by our tests, and can be under half the real one."]}, "run_times": {"this_property": ["r²SCAN+rVV10 single point with electric field gradients (18 atoms, 96 k-points, 800 eV cutoff): 1.8 min on 16 vCPUs (Intel Xeon)."]}}